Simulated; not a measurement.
{"formula": "CaTa2O6", "space_group": "Pnma", "property": "relaxed structure and ground state", "method": {"name": "RPBE", "program": "dft", "in_general": "The crystal is relaxed with density functional theory in a plane-wave PAW code, using RPBE, a GGA functional, with spin. DFT starts from a learned potential's guess (PET-MAD or PET-OMat) where that lies near the starting structure, and from the starting structure too where the guess goes far. A few collinear magnetic orders are tried wherever a moment survives, and the relaxation keeps the starting symmetry unless such an order lowers it. All this is at 0 K, for perfectly ordered crystals, without zero-point energy, spin–orbit coupling, a Hubbard U or long-range dispersion forces."}, "structure": {"cell": {"a": 11.304, "b": 7.631, "c": 5.485}, "sites": [["Ca", "4c", 0.0392, 0.25, 0.0434], ["Ta", "8d", 0.1411, 0.5057, 0.5321], ["O", "4c", 0.1432, 0.25, 0.451], ["O", "4c", 0.377, 0.25, 0.1538], ["O", "8d", 0.0235, 0.5387, 0.2715], ["O", "8d", 0.2152, 0.0569, 0.8613]], "relaxed_in": "RPBE", "starting_structure": "a measured one from the Crystallography Open Database", "before_relaxation": {"space_group": "Pnma", "cell": {"a": 11.068, "b": 7.505, "c": 5.378}, "sites": [["Ca", "4c", 0.042, 0.25, 0.04], ["Ta", "8d", 0.1412, 0.5056, 0.5376], ["O", "4c", 0.146, 0.25, 0.467], ["O", "4c", 0.378, 0.25, 0.162], ["O", "8d", 0.024, 0.535, 0.275], ["O", "8d", 0.213, 0.049, 0.883]]}}, "values": {"volume_Å3_per_atom": 13.14, "density_g_per_cm3": 6.99, "formation_energy_eV_per_atom": -2.848, "band_gap_eV": 3.53, "least_direct_gap_eV": 3.53, "magnetic_order": "none"}, "measured": ["Measured at an unlisted temperature: a = 11.068 Å, b = 7.505 Å and c = 5.378 Å (Acta Chemica Scandinavica, 1963; COD 9012587). The relaxed volume is 5.9% larger. In the measured cell, the relaxed fractional coordinates put every atom within 0.14 Å of its measured place."], "notes_on_the_results": {"notes": ["Relaxed CaTa₂O₆: space group Pnma, 36 atoms in the primitive cell, 13.14 Å³ per atom, 6.99 g/cm³", "Neighbours: Ca has 8 O at 2.47 to 2.67 Å. Ta has 6 O at 1.91 to 2.18 Å [TaO₆ octahedron, uneven bonds, angles 79 to 101°]. O1 has 2 Ta at 2.00 Å (154° apart) and 1 Ca at 2.53 Å. O2 has 2 Ta at 1.99 Å (139° apart) and 1 Ca at 2.47 Å. O3 has 2 Ta at 1.97 and 2.18 Å (101° apart) and 2 Ca at 2.47 and 2.54 Å. O4 has 2 Ta at 1.91 and 2.05 Å (137° apart) and 1 Ca at 2.67 Å. The shortest Ta–Ta distance is 3.21 Å, Ca–Ta 3.51 Å and Ca–Ca 3.95 Å.", "Formation energy: −2.848 eV per atom, from fcc Ca (space group Fm-3m), bcc Ta (space group Im-3m) and O₂ molecules.", "Magnetism: no moments survive from a start with parallel spins.", "Band gap (RPBE): 3.53 eV, direct, at Γ. The valence bands are as high at a point near k = (0, 0.25, 0), to within 0.01 eV. Here k is in the reciprocal axes of the conventional cell."]}, "run_times": {"this_calculation": ["The learned potential PET-MAD, first guess at the structure, which DFT may not use (36 atoms): 13 s on 4 vCPUs (AMD EPYC).", "RPBE single point (36 atoms, 24 k-points, spin-polarised): 31 s on 4 vCPUs (AMD EPYC).", "RPBE single point (36 atoms, 96 k-points): 8 s on 16 vCPUs (AMD EPYC).", "RPBE relaxation (36 atoms, 24 k-points, 9 steps): 61 s on 16 vCPUs (Intel Xeon).", "RPBE single point with band energies (36 atoms, 24 k-points, bands at 59 k-points): 24 s on 16 vCPUs (Intel Xeon).", "RPBE single point with band energies (36 atoms, 24 k-points, bands at 11 k-points): 15 s on 4 vCPUs (AMD EPYC).", "Together these used 29 vCPU-minutes."]}}